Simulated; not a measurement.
{"formula": "C2H5FeN2O2S", "space_group": "P2_1/c", "property": "effective masses", "method": {"name": "r²SCAN+rVV10 without spin–orbit coupling or phonons, as the bare bands' conductivity masses, averaged over each edge's carriers at 300 K", "program": "The DFT code and BoltzTraP2 26.3.1"}, "notes": ["A carrier's mass is the harmonic mean over directions.", "The distance to the next band is the least at one k-point, among the states within 0.1 eV of the edge.", "The moments are held in their order, which a real crystal may have lost at 300 K. Another order, even of nearly the same energy, can halve or double a heavy mass.", "Values are capped at 50 mₑ. A heavier mass is only rough, and the interpolation's noise can make it far too light.", "Coordinates of k are in the reciprocal axes of the conventional cell.", "The remaining notes are on the crystal's structure and ground state.", "Without a U, the gap in r²SCAN+rVV10 of a compound with moments on an open d shell can be several times too narrow.", "r²SCAN+rVV10 can choose the wrong magnetic order, or give one to a crystal that really has none."], "caution": "Some of these results are doubtful; see the notes after them.", "values": {"electron_mass_mₑ": 29, "electron_masses_by_direction_mₑ": {"at 5° from [101]": 16, "at 3° from [10−1]": 26, "along b": "over 50"}, "electron_density_of_states_mass_mₑ": 17, "effective_density_of_conduction_states_at_300_K_per_cm3": 1.8e+21, "conduction_bottom_at": "zone-boundary point k = (0, 0, 0.5)", "distance_to_the_next_conduction_band_of_its_spin_eV": 0.0, "hole_mass_mₑ": 5.4, "hole_masses_by_direction_mₑ": {"along a": 2.5, "along b": 12, "normal to the ab plane": 16}, "hole_density_of_states_mass_mₑ": 5.7, "effective_density_of_valence_states_at_300_K_per_cm3": 3.4e+20, "valence_top_at": "Γ", "distance_to_the_next_valence_band_of_its_spin_eV": 0.0}, "structure": {"cell": {"a": 6.766, "b": 12.297, "c": 7.633, "beta": 114.05}, "sites": [["Fe", "4e", 0.0526, 0.0329, 0.3569], ["C", "4e", 0.403, 0.6291, 0.1627], ["C", "4e", 0.4742, 0.1689, 0.1337], ["O", "4e", 0.0727, 0.2438, 0.2304], ["O", "4e", 0.1774, 0.6035, 0.6266], ["N", "4e", 0.0586, 0.162, 0.302], ["N", "4e", 0.1196, 0.5542, 0.7277], ["H", "4e", 0.2756, 0.6852, 0.0773], ["H", "4e", 0.3387, 0.1155, 0.053], ["H", "4e", 0.4207, 0.6731, 0.4431], ["H", "4e", 0.4104, 0.2502, 0.1368], ["H", "4e", 0.5108, 0.6159, 0.0902], ["S", "4e", 0.2772, 0.0037, 0.6605]], "relaxed_in": "r²SCAN+rVV10", "starting_structure": "a measured one from the Crystallography Open Database"}, "ground_state": {"method": "r²SCAN+rVV10", "program": "dft", "energy_above_hull_meV_per_atom": 447, "magnetic_order": "antiferromagnetic"}, "notes_on_the_results": {"notes": ["Electrons, whose edge lies at the zone-boundary point k = (0, 0, 0.5): 15.6 mₑ at 5° from [101], 25.5 at 3° from [10−1] and 2300 along b, with a harmonic mean of 28.9. Their density-of-states mass, with all bands and valleys, is 17.2 mₑ. Two bands of one spin meet at the edge, to within 5 meV.", "HSE06 puts the conduction bottom near k = (0.33, 0.5, 0.33), so the electrons' masses may differ from these.", "The gap of these bands, 1.91 eV, is well under HSE06's, 3.39, but HSE06 can overstate the gaps of such compounds, so either may be the nearer.", "The remaining notes are on the crystal's structure and ground state.", "Its volume ends 5% smaller than in the measured structure from which it began. The calculation leaves out thermal and zero-point expansion."], "on_the_method": {"known_error": "We have no test on magnets or on crystals of molecules or on bands as narrow as its electrons' and holes', whose masses depend strongly on the functional, and whose real carriers often hop as small polarons."}}, "run_times": {"this_property": ["r²SCAN+rVV10 single point with band energies, 5 runs (52 atoms, 81 k-points, spin-polarised): from 62 s (bands at 39 k-points) to 7.2 min (bands at 320 k-points) on 16 vCPUs, summing to 16 min.", "BoltzTraP2, band interpolation and Boltzmann transport (52 atoms, 22 bands, 226 irreducible k-points): 7 s on 4 vCPUs (AMD EPYC).", "Together these used 4.4 vCPU-hours."]}}